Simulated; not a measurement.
{"property": "capture of carriers at a defect's level", "host": "α-quartz SiO₂", "formula": "SiO2", "space_group": "P3_221", "defect": "As on a site of Si next to a vacancy of Si", "symbol": "As_Si–v_Si", "level": "(+1/0)", "series": ["Capture at the levels of As_Si–v_Si in α-quartz SiO₂", "Capture at the (+1/0) level of As_Si in α-quartz SiO₂, alone and with a neighbouring defect", "Capture at the (+1/0) level of v_Si in α-quartz SiO₂, alone and with a neighbouring defect"], "method": "Every value is calculated by DFT, and not measured, in our plane-wave PAW DFT code. Each is under its method's name: the screened hybrid HSE06; DD-r²SCAN, which is r²SCAN with a share of 1/ε∞ = 0.417 of unscreened exact exchange; the middle-range hybrid HISS; or plain r²SCAN, whose gap is too narrow. The cell has 144 sites, on r²SCAN's lattice, with one mean-value k-point and smooth cutoffs centred on 510 eV (HSE06 and HISS) and 540 eV (DD-r²SCAN and r²SCAN). Each charge's start came from a search of many sites, shapes and spins in r²SCAN and HSE06, on an earlier build. HSE06 relaxed those starts. To find two states that a downhill path joins, one charge's structure is then given the other charge and relaxed. Each method relaxed both states at those spins, and followed each along the line through the minima, with closed shells kept unpolarised. Lower electronic states were searched for at both minima's structures, and not at the other points. The points take a looser SCF tolerance than the default, which moved a test's energy by under 0.2 meV. Where the carrier leaves its orbital on the defect, the difference of the two curves is extended as a straight line. Levels have Kumagai and Oba's correction (Phys. Rev. B 89, 195205), and count from that method's own band edges. The ions beyond the cell are added, as a second vibration that a point charge displaces, to the relaxation energies, Huang–Rhys factors, light, barriers and cross-sections. Cross-sections follow Alkauskas, Yan and Van de Walle (Phys. Rev. B 90, 075202), on each method's anharmonic curves. All take HSE06's electron–phonon coupling with the bands within 26 meV of the edge, uncorrected for the cell's charge, and a point charge's Sommerfeld factor at HSE06's harmonic mean mass. That analysis is by our own code. There is no spin–orbit coupling, dispersion term, vibrational entropy or narrowing of the gap by vibrations.", "lab_check": {"result": "This kind missed most of the marks that were set before it was compared with measurements. Only its levels passed. The figures are HSE06's, mostly for Si, Ge and GaN, and no gate oxide or silicon nitride was checked.", "levels": "Passed in HSE06 and DD-r²SCAN, and missed in the other two. 55 of 57 were found, and missed by 0.13 eV on average (10% of the gap), and by up to 0.67. DD-r²SCAN's missed by 0.13, HISS's by 0.18 and r²SCAN's by 0.28. Differences within a host missed by 0.14 eV, which is 90% of their mean size, though those over 0.2 eV had the right sign in 93% of pairs. The only three in oxides (Ga₂O₃ and ZnO) were all about 0.4 eV too shallow (34 to 71% of their depth). HSE06's gaps of GaN and AlN are 8% too narrow, and the other hybrids' 5 to 16% too wide. Oxides' gaps may be further off.", "relaxation_energies": "Missed. 20 were too large by 0.17 eV on average (53% of the measured mean), as an offset and not a factor, and the other hybrids' were larger still. In GaN about 0.07 eV of that comes from how the measured ones are defined. Changes within a host were good to 28%, and those over 0.1 eV had the right sign in 96% of pairs. Ten phonon energies were 37% too low, largely as they leave out the ions beyond the cell.", "light": "Missed. All 16 energies were too low, by 0.45 eV on average (17%; DD-r²SCAN's missed by 12% and HISS's by 11%) and by up to 1.3 in ZnO, though changes over 0.2 eV within a host all had the right sign. Ten widths in GaN were within 11% on average, but their order was unreliable.", "cross_sections": "Missed badly. 30 of 44 got a value. The 16 that release under three times their relaxation energy were off by a median factor of 10, and by up to 10⁵. The other 14 were off by a median factor of about 6,000, and by up to 10¹⁰ or more, nearly all too low, as were all 7 at attractive centres.", "barriers": "Missed. The cross-sections' own had a value for only 11, which missed by 0.02 eV on average, or as much as their size. Of the 16 classical barriers on the curves, 8 were under 0.1 eV, and the rest were 0.12 to 2.3 eV. So a high barrier or a small cross-section here doesn't show that the real capture is slow."}, "known_error": "A random sample, of 69 levels of 25 defects, was repeated in HSE06 in a cell about twice as large, at one k-point. In gaps over 2 eV the levels moved by 0.3% of the gap on average, the relaxation energies by 1.5% of their mean and the barriers by 5% of theirs. In narrower gaps those were 1.3%, 7% and 27%, the last mostly in a few cases. Cross-sections typically moved under twofold, but at worst by over 10⁵ (in Ge). By the later, fuller set of those repeats, about one in nine distances between the minima, and one in seven Huang–Rhys factors, moved by 10% or more. Searching 26 crossings in all coordinates changed their barriers by about 20% of their mean, and lowered 5 by over 0.1 eV. In a small cell, VASP's HSE06 repeated 172 sums of the two relaxation energies to 0.3% of their mean in the wider gaps, and to 0.5% in the narrower. In one more it ended in another electronic state, and was 55% higher. A barrier that rests on an extended curve is rough. Searching 61 defects again, with three times the random moves, found a lower state at 7 of their 183 stable charges (4%).", "definitions": "Q is the mass-weighted distance along the straight line from the higher charge's minimum (x = 0) to the lower's (x = 1). A charge's relaxation energy is its energy at the other's structure above its own minimum. Its phonon energy is from the cell's curvature along Q about that minimum, and its Huang–Rhys factor counts the phonons in its relaxation. A barrier on the curves is the least classical energy at which the two states meet, with the carrier at its band's edge. Tunnelling or a crossing off the line can make a real activation energy far lower, and a repulsive centre's field adds to it. Marcus's is (released − λ)²/4λ, for the mean relaxation energy λ, where the two are within twofold. A capture is inverted if it releases more than the final charge's relaxation energy. Light's energies are vertical ones, between the level and that band's edge. They're given where they lie in the gap and both charges keep the carrier on the defect, and don't show that it glows. A width is at half height, for a Gaussian. It takes one vibration along the line for all those in the cell, and so is narrower than they would give wherever soft and stiff ones both take part. A cross-section is for direct capture by many phonons alone, into one final structure, and is the coefficient over √(3kT/m), with the density-of-states mass. It leaves out capture through excited or hydrogen-like states, other vibrations, Auger capture and light, so a real one can be far larger. The carrier is taken to be in its band, though many oxides trap holes by themselves. A host's atom between the sites, with an empty site beside it, has sometimes just swung aside by about 1 Å, with its bonds whole. A small v is a vacancy.", "notes_with_values_in_HSE06_unless_they_name_another_method": ["Some of these results are doubtful; see the notes after them."], "band_gap_eV": {"HSE06": 7.82, "DD-r²SCAN": 10.58, "HISS": 8.97, "r²SCAN": 6.61}, "level_above_valence_band_eV": {"HSE06": 2.51, "DD-r²SCAN": 4.17, "HISS": 3.12, "r²SCAN": 1.63}, "distance_between_the_minima_u½Å": {"HSE06": 8.3, "DD-r²SCAN": 8.56, "HISS": 8.44, "r²SCAN": 8.18}, "longest_move_of_an_atom_Å": {"HSE06": 1.2, "DD-r²SCAN": 1.21, "HISS": 1.2, "r²SCAN": 1.19}, "part_of_each_relaxation_energy_from_ions_beyond_the_cell_eV": 0.33, "states": [{"charge": 1, "net_spin_μB": 2, "structure_in_HSE06": "One O lies between the sites, with 2 Si at 1.67 Å. One Si lies between the sites, with 4 O at 1.57 to 1.80 Å. One As lies on a 4-fold site of Si, with 4 O at 1.60 to 1.72 Å. One O lies 0.90 Å from a 2-fold site of O, with 1 O at 1.19 Å. A 2-fold site of O is empty, 1.76 Å from the O, 4.79 Å from the Si and 3.94 Å from the As. A 4-fold site of Si is empty, 4.43 Å from the O, 1.52 Å from the Si and 4.37 Å from the As. A 4-fold site of Si is empty, 1.70 Å from the O, 4.55 Å from the Si and 2.98 Å from the As. A 2-fold site of O is empty, 1.34 Å from the O, 5.69 Å from the Si and 4.00 Å from the As.", "relaxation_energy_eV": {"HSE06": 2.25, "DD-r²SCAN": 2.58, "HISS": 2.54, "r²SCAN": 1.7}, "phonon_energy_meV": {"HSE06": 53, "DD-r²SCAN": 54, "HISS": 54, "r²SCAN": 52}, "Huang_Rhys_factor": {"HSE06": 39.0, "DD-r²SCAN": 44.0, "HISS": 44.0, "r²SCAN": 29.0}}, {"charge": 0, "net_spin_μB": 1, "structure_in_HSE06": "One O lies between the sites, with 2 Si at 1.67 Å. One As lies on a 4-fold site of Si, with 4 O at 1.59 to 1.72 Å. One O lies 0.75 Å from a 2-fold site of O, with 1 O at 1.32 Å. A 2-fold site of O is empty, 1.71 Å from the O, 3.96 Å from the As and 2.95 Å from the O. A 4-fold site of Si is empty, 1.66 Å from the O, 3.00 Å from the As and 1.77 Å from the O. A 2-fold site of O is empty, 1.34 Å from the O, 4.03 Å from the As and 2.26 Å from the O.", "relaxation_energy_eV": {"HSE06": 4.43, "DD-r²SCAN": 4.75, "HISS": 4.61, "r²SCAN": 4.1}, "phonon_energy_meV": {"HSE06": 64, "DD-r²SCAN": 67, "HISS": 65, "r²SCAN": 62}, "Huang_Rhys_factor": {"HSE06": 67.0, "DD-r²SCAN": 69.0, "HISS": 69.0, "r²SCAN": 63.0}}], "electron_capture": {"reaction": "As_Si–v_Si(+1) + e⁻ → As_Si–v_Si(0)", "centre": "attractive", "energy_released_eV": {"HSE06": 5.31, "DD-r²SCAN": 6.41, "HISS": 5.86, "r²SCAN": 4.98}, "barrier_rests_on_an_extended_curve_in": "r²SCAN", "barrier_on_the_curves_eV": {"r²SCAN": "0.2 to 0.4, by where the extension begins"}, "Marcus's_barrier_eV": {"HSE06": 0.29, "DD-r²SCAN": 0.51, "HISS": 0.36}, "emitted_light_eV": {"HSE06": 0.88, "DD-r²SCAN": 1.66, "HISS": 1.24, "r²SCAN": 0.88}, "its_width_at_0_K_eV": {"HSE06": 0.5, "DD-r²SCAN": 0.51, "HISS": 0.51}, "absorbed_light_that_frees_the_carrier_eV": {"HSE06": 7.57, "DD-r²SCAN": 8.99, "HISS": 8.4}, "doubts_on_the_cross_section": "An attractive centre often captures much faster through its hydrogen-like states.", "direct_multiphonon_cross_section_at_300_K_cm²": {"HSE06": 5e-15, "DD-r²SCAN": 4.8e-19, "HISS": 1.1e-16}, "its_range_among_the_hybrids_in_decades": 4.0, "in_HSE06": {"coupling_eV_per_u½Å": 0.023, "coupling_taken_at": "As_Si–v_Si(0)", "Sommerfeld_factor_at_300_K": 25.0, "coefficient_at_300_K_cm³_per_s": 8.3e-08, "cross_section_cm²": {"150 K": 9.1e-15, "450 K": 4.1e-15}, "its_activation_energy_near_300_K_eV": -0.02}}, "hole_capture": {"reaction": "As_Si–v_Si(0) + h⁺ → As_Si–v_Si(+1)", "centre": "neutral", "energy_released_eV": {"HSE06": 2.51, "DD-r²SCAN": 4.17, "HISS": 3.12, "r²SCAN": 1.63}, "barrier_rests_on_an_extended_curve_in": "HSE06, DD-r²SCAN, HISS and r²SCAN", "barrier_on_the_curves_eV": {"HSE06": 0.03, "r²SCAN": 0.04}, "Marcus's_barrier_eV": {"HSE06": 0.05, "DD-r²SCAN": 0.02, "HISS": 0.02}, "emitted_light_eV": {"HSE06": 0.26, "DD-r²SCAN": 1.59, "HISS": 0.57}, "its_width_at_0_K_eV": {"DD-r²SCAN": 0.62}, "absorbed_light_that_frees_the_carrier_eV": {"HSE06": 6.94, "DD-r²SCAN": 8.92, "HISS": 7.73, "r²SCAN": 5.73}, "no_cross_section": "No usable electron–phonon coupling was obtained."}, "agreement_between_methods": {"the_level_lies": {"in the gap's lower half": "HSE06, DD-r²SCAN, HISS and r²SCAN"}, "the_lower_barrier_on_the_curves_is": {"the hole's": "HSE06, DD-r²SCAN and HISS"}, "the_electron's_capture_is": {"inverted": "HSE06, DD-r²SCAN, HISS and r²SCAN"}, "the_hole's_capture_is": {"inverted": "HSE06, DD-r²SCAN and HISS", "not inverted": "r²SCAN"}, "range_of_λ_among_the_hybrids_as_percent_of_its_mean": 9}, "atoms_in_HSE06": {"orbital_that_takes_the_carrier": "By Löwdin's projections at x = 0.5 and one k-point, which can make like atoms differ, it has 56% on O3 (mostly p) and 34% on O2 (mostly p), and 0% on the half of the atoms that is furthest from the defect.", "bonds_and_near_distances_that_change_most_Å_from_+1_to_0": ["Si1–O11 1.802 → 3.340", "Si1–O2 3.057 → 1.694", "Si5–O11 1.773 → 1.616", "Si4–O11 1.751 → 1.608", "O3–O2 1.189 → 1.321", "O1–O2 2.827 → 2.936", "O3–O7 2.979 → 3.060", "O2–O7 2.988 → 3.059", "Si6–O12 1.638 → 1.605"], "columns": "atom | place at x = 0, in Å from the defect's middle | move to x = 1, in Å | moments at x = 0 and 1, in μB | Bader charges likewise", "nearest_atoms": ["O1 | 1.89 -1.32 0.50 | -0.03 0.06 -0.09 | 0.00 0.00 | -1.65 -1.64", "Si1 | -1.84 2.27 -2.27 | 0.68 -0.63 0.76 | 0.01 0.02 | 3.33 3.33", "O2 | -0.05 0.34 -0.71 | -0.15 0.22 0.09 | 0.96 0.27 | -0.03 -0.70", "As1 | -1.87 -0.68 2.44 | -0.04 -0.01 -0.01 | 0.00 0.00 | 2.95 2.94", "O3 | 0.50 1.12 -0.01 | 0.03 0.17 0.20 | 0.99 0.69 | 0.01 -0.16", "Si2 | 2.77 -1.11 1.91 | -0.04 0.08 -0.08 | 0.00 0.00 | 3.34 3.34", "O4 | -2.22 0.78 -2.62 | 0.14 -0.13 0.25 | 0.00 0.00 | -1.67 -1.67", "O5 | -2.30 2.73 -0.83 | 0.25 -0.18 0.26 | 0.00 0.00 | -1.67 -1.67", "O6 | -0.31 2.63 -2.53 | 0.17 -0.12 0.15 | 0.00 0.00 | -1.66 -1.68", "O7 | -0.36 -0.91 1.99 | -0.04 -0.07 0.03 | 0.00 0.00 | -1.13 -1.13", "Si3 | 1.90 -2.39 -0.79 | -0.05 0.01 -0.04 | 0.00 0.00 | 3.34 3.34", "O8 | -2.68 -2.09 2.95 | -0.10 0.04 0.00 | 0.00 0.00 | -1.46 -1.46", "O9 | -2.91 -0.09 1.21 | 0.00 0.00 -0.04 | 0.00 0.00 | -1.45 -1.45", "O10 | -2.11 0.46 3.71 | -0.02 0.03 -0.04 | 0.00 0.00 | -1.44 -1.44", "O11 | -2.72 3.29 -3.46 | -0.15 0.14 -0.28 | 0.00 0.00 | -1.70 -1.68", "Si4 | -4.39 3.58 -3.01 | 0.04 -0.01 -0.10 | 0.00 0.00 | 3.33 3.35", "Si5 | -1.90 3.90 -4.90 | -0.02 0.01 -0.04 | 0.00 0.00 | 3.33 3.35", "O12 | -5.28 3.90 -4.29 | -0.10 0.14 0.03 | 0.00 0.00 | -1.67 -1.68", "Si6 | -6.80 3.73 -4.88 | -0.05 0.07 0.01 | 0.00 0.00 | 3.35 3.35"]}, "curves_in_HSE06": {"columns": "x | Q in u½Å | the cell's energy in eV above its own minimum, of As_Si–v_Si(+1) | of As_Si–v_Si(0). Brackets mark a point that the curve leaves out, as one charge's electrons are changing their state there or before it, and a dash one that wasn't obtained.", "points": ["-0.26 | -2.17 | 2.677 | (7.218)", "-0.21 | -1.75 | 1.460 | (5.949)", "-0.15 | -1.27 | 0.631 | (5.045)", "-0.11 | -0.93 | 0.300 | 4.649", "0.00 | 0.00 | 0.000 | 4.102", "0.10 | 0.83 | 0.128 | 3.889", "0.20 | 1.66 | 0.390 | 3.710", "0.30 | 2.49 | 0.668 | 3.467", "0.40 | 3.32 | 0.903 | 3.104", "0.50 | 4.15 | 1.070 | 2.613", "0.60 | 4.98 | 1.175 | 2.017", "0.70 | 5.81 | 1.249 | 1.365", "0.80 | 6.64 | 1.347 | 0.731", "0.90 | 7.47 | 1.542 | 0.222", "1.00 | 8.30 | 1.922 | 0.000", "1.08 | 8.99 | (2.515) | 0.230", "1.13 | 9.39 | (3.059) | 0.636", "1.19 | 9.84 | (3.969) | 1.449", "1.24 | 10.25 | – | 2.660"]}, "host_crystal": {"primitive_cell_Å": ["4.9192 0.0000 0.0000", "-2.4596 4.2602 0.0000", "0.0000 0.0000 5.4160"], "supercell_matrix": [[-2, 1, 0], [-2, -3, 0], [2, 1, 2]], "nearest_image_Å": 13, "means_over_directions_in_r²SCAN": {"optical_permittivity": 2.4, "static_permittivity": 4.5, "mean_longitudinal_optical_phonon_meV": 124}, "masses_of_one_band_and_valley_in_HSE06": {"electron": {"density_of_states": 0.49, "harmonic_mean": 0.49}, "hole": {"density_of_states": 4.2, "harmonic_mean": 3.0}}}, "notes_on_the_results": {"notes_with_values_in_HSE06_unless_they_name_another_method": ["In HSE06, DD-r²SCAN, HISS and r²SCAN an atom moves by over 0.6 Å, so one straight vibration describes the change only roughly.", "In r²SCAN the relaxation energy of As_Si–v_Si(+1) is from a calculated point that the curves leave out, where the carrier has partly spread. The extended curve passes above it, at 1.94 eV, since the spreading lowers that point and the extension can overshoot, so the hole's barrier is rough.", "In r²SCAN the carrier changes its orbital on the defect between the minima. The curves keep to one orbital, so barriers beyond that change are less sure.", "A level that involves a strongly relaxed state can depend on the cell. "]}, "run_times": ["HSE06 relaxation and search for lower electronic states in our DFT code, 3 runs (143 atoms): 20 to 32 s each on one H100.", "HSE06 in our DFT code: both charges' relaxations, the points of both curves, and the searches for lower electronic states (143 atoms): 301 s on one H100.", "HSE06 relaxation of the perfect supercell, and band edges in the primitive cell, in our DFT code (144 atoms): 15 s on one H200.", "HSE06 electron–phonon couplings with the band edges in our DFT code (143 atoms): 132 s on one H100.", "DD-r²SCAN in our DFT code: both charges' relaxations, the points of both curves, and the searches for lower electronic states (143 atoms): 413 s on one H100.", "DD-r²SCAN relaxation of the perfect supercell, and band edges in the primitive cell, in our DFT code (144 atoms): 14 s on one H200.", "HISS in our DFT code: both charges' relaxations, the points of both curves, and the searches for lower electronic states (143 atoms): 399 s on one H100.", "HISS relaxation of the perfect supercell, and band edges in the primitive cell, in our DFT code (144 atoms): 24 s on one H200.", "r²SCAN in our DFT code: both charges' relaxations, the points of both curves, and the searches for lower electronic states (143 atoms): 1,165 s on 32 vCPUs (AMD EPYC 9755).", "r²SCAN relaxation of the perfect supercell, and band edges in the primitive cell, in our DFT code (144 atoms): 10 s on 32 vCPUs (AMD EPYC)."]}